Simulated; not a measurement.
{"material": "amorphous SiO₂/largely crystalline HfO₂ with an oxide layer of 75% Li and 25% Al", "family": "dipole layers between amorphous silica and largely crystalline hafnia", "design": {"dopant": "Al", "codopant": "Li", "share": 75}, "added_cations_1e14_per_cm2": {"Al": 1.81, "Li": 5.44}, "method": "Learned potentials made this structure. NEP89 quenched the two films, and PET-MAD relaxed them, and then, with every mass set to 25 u, melted the middle of the stack at 5000 K, held it at 3200 K for 4.5 ps, cooled it to 1400 K in 9 ps and then to 100 K, and relaxed it. r²SCAN at 500 eV (PAW, Γ point, dipole correction) then relaxed it for up to 12 steps, towards 0.12 eV/Å. Atoms tagged 0 stayed where the potentials put them, and those tagged 2 moved as one body. The undoped stacks' and crystalline oxides' values were calculated beforehand in the DFT code, with the same PAW files. A threshold shift is the vacuum step of a blank, which is the same stack with a layer of HfO₂, less this stack's.", "check_against_measurements": "This method missed its check: for six elements, differences between mean shifts were 0.32 V off, where 0.25 was allowed and predicting no change gives 0.44. That supports a large change's direction, and not its size. The other quantities are unchecked. Measured with Al alone, in other stacks: +40 mV for each 10¹⁴/cm² (Suarez-Segovia et al., IEEE Electron Device Letters), and +0.12 V for 0.56 nm of its oxide (Zheng et al., IEEE Transactions on Electron Devices, 2022). No measured shift was compared for Li.", "limits": "There is no silicon channel, gate metal or fixed charge, and the layer was put at the interface by hand. The potentials have no explicit long-range electrostatics. PET-MAD's energies favour large dipoles more than r²SCAN's do, so it probably exaggerates differences between layers. The slab's free faces can set its gap. The melt's height is fixed by an assumed volume for each oxide, which the added thickness mostly repeats.", "note": "This is one small glass. Its step scatters from glass to glass by 0.6 to 1.2 V, depending on the layer, so only the mean of many is a prediction. A state's shares are as the DFT code divides it among the atoms, and another division would give other shares.", "zero_of_the_shifts": "The blank only adds HfO₂ to HfO₂, which should shift nothing, yet its vacuum step lies 0.26 ± 0.05 V from that of the stack with no layer, for an unknown cause. So the zero of these shifts is unsure by about that much, and those from the blank were mostly more negative than the measured ones.", "threshold_shift_of_all_cells_V": {"mean": -0.633, "standard_error": 0.081, "cells": 126, "mean_from_the_stack_with_no_layer": -0.372}, "r2SCAN": {"vacuum_step_hafnia_less_silica_eV": -0.836, "slab_gap_eV": 3.863, "highest_filled_state_shares": {"O": 0.93, "Si": 0.05, "Hf": 0.0, "Li": 0.02, "Al": 0.0}, "lowest_empty_state_shares": {"O": 0.44, "Si": 0.03, "Hf": 0.48, "Li": 0.03, "Al": 0.01}, "threshold_shift_V": -0.781, "largest_force_left_eV_per_angstrom": 0.102, "dopants": {"Al": {"effective_coordination_number": 3.85, "oxygen_bond_angstrom": 1.771, "share_of_its_oxygens_on_Si": 0.75, "share_of_its_oxygens_on_Hf": 0.25}, "Li": {"effective_coordination_number": 2.8, "oxygen_bond_angstrom": 1.948, "share_of_its_oxygens_on_Si": 0.53, "share_of_its_oxygens_on_Hf": 0.53}}, "Si_O_Si_bridges": 42, "oxygens_on_one_Si": 12, "O_O_bonds": 0}, "structure_from_the_learned_potentials": {"cell_angstrom": [10.5, 10.5, 28.0], "elements": "O O O O Si O Si O O O O O Si O O Si Si Si O Si Si O O O Si O Si O O Si O O O Si O O O O O Si Si O O Si O O O O O Si Si O O O O O O Si Si O Si O O O Si Si O O Si O O Si O O Hf Hf O O O O O O O O O Hf Hf O Hf O Hf Hf Hf Hf O O Hf O Hf O O O O O O O O Hf Hf O Hf Hf Hf O O O Hf O O O O O O Hf O Hf O O O O O O Hf Hf O O O Hf O O O O Hf Hf Li O Li Al Al O O O O Li Li Li Li O", "tags": "10110000110111101011100100001110110111110001000101110100000011100101001011211212112221121211122221221211121222221122222121121111121221211112221211111111111111", "positions_angstrom": [[2.64, 9.121, 15.626], [8.443, 6.073, 7.909], [6.113, 5.197, 12.445], [3.128, 9.545, 13.08], [9.724, 2.888, 8.39], [2.887, 0.908, 8.094], [4.263, 3.494, 7.062], [10.034, 6.24, 5.899], [0.25, 7.661, 12.38], [0.971, 0.209, 14.29], [4.219, 4.968, 6.395], [10.001, 6.614, 10.162], [3.374, 1.809, 9.358], [4.535, 6.172, 10.594], [0.027, 0.854, 11.872], [7.697, 0.242, 5.92], [0.5, 0.921, 10.347], [8.454, 5.959, 6.276], [6.977, 1.549, 11.472], [4.703, 5.98, 12.177], [9.446, 7.41, 13.331], [3.634, 6.554, 8.257], [2.22, 6.694, 6.093], [0.748, 9.753, 10.065], [1.938, 1.7, 7.008], [7.77, 4.581, 5.685], [6.352, 8.117, 6.179], [4.83, 7.526, 6.035], [7.854, 5.149, 10.362], [5.913, 0.461, 10.84], [8.19, 3.69, 12.564], [3.028, 2.708, 6.306], [8.908, 8.812, 9.11], [9.035, 5.608, 9.341], [8.655, 2.882, 7.203], [9.746, 1.754, 9.627], [5.476, 10.001, 12.048], [1.523, 3.063, 13.527], [1.966, 1.724, 10.288], [7.544, 2.177, 12.87], [7.491, 9.409, 8.563], [9.236, 10.458, 5.476], [0.541, 7.594, 7.994], [2.517, 10.226, 14.472], [6.641, 9.567, 5.447], [3.904, 3.24, 8.655], [10.012, 4.357, 9.025], [6.686, 10.032, 9.797], [6.643, 8.289, 7.762], [3.571, 7.202, 9.757], [7.648, 5.154, 11.98], [3.832, 8.729, 9.959], [7.672, 0.173, 7.554], [0.821, 5.148, 12.048], [0.144, 10.117, 7.761], [0.609, 8.67, 5.592], [5.844, 3.1, 6.891], [0.024, 8.908, 8.842], [0.727, 7.261, 6.393], [7.322, 1.73, 5.368], [0.716, 6.535, 11.247], [3.535, 1.007, 14.809], [2.051, 7.002, 10.502], [1.306, 0.767, 5.836], [0.179, 10.134, 6.131], [4.724, 9.044, 13.092], [0.671, 2.4, 7.809], [8.336, 6.55, 12.497], [3.73, 6.478, 6.66], [7.495, 7.1, 5.633], [4.613, 1.25, 10.237], [7.357, 3.101, 6.274], [1.823, 6.072, 17.426], [4.876, 1.872, 18.942], [7.421, 7.22, 22.204], [3.539, 5.266, 16.514], [3.587, 5.061, 12.845], [8.569, 1.97, 22.632], [4.408, 7.204, 17.012], [8.895, 3.721, 20.819], [5.62, 5.092, 16.656], [9.892, 10.429, 16.846], [3.318, 5.466, 22.63], [0.921, 3.717, 20.626], [0.882, 8.969, 22.585], [0.605, 0.235, 18.455], [9.089, 3.823, 18.483], [8.57, 8.968, 22.632], [5.828, 3.752, 18.308], [6.169, 3.722, 20.62], [3.614, 2.115, 16.817], [5.875, 0.707, 15.258], [0.747, 7.336, 18.617], [7.421, 3.72, 22.206], [3.324, 8.973, 22.629], [6.128, 8.971, 22.574], [4.76, 8.972, 21.099], [1.843, 5.531, 14.948], [10.012, 8.97, 21.11], [3.324, 1.97, 22.628], [7.504, 7.854, 17.135], [3.64, 3.72, 20.811], [9.165, 8.981, 13.925], [4.786, 7.459, 12.868], [7.494, 2.294, 18.391], [3.645, 7.22, 20.819], [2.077, 8.938, 18.504], [4.76, 1.972, 21.099], [7.424, 0.219, 22.206], [0.88, 1.971, 22.587], [10.012, 1.971, 21.111], [2.174, 3.718, 22.209], [6.203, 0.479, 18.442], [5.693, 2.364, 16.525], [8.893, 7.223, 20.814], [6.124, 5.471, 22.576], [2.174, 7.22, 22.21], [6.171, 7.218, 20.618], [0.923, 7.223, 20.625], [4.946, 5.474, 19.083], [3.644, 0.223, 20.812], [2.022, 1.073, 17.354], [7.465, 5.04, 18.42], [2.178, 0.22, 22.211], [7.3, 0.053, 16.542], [6.125, 6.84, 18.172], [10.091, 1.954, 18.922], [9.595, 6.538, 14.658], [9.849, 3.993, 16.636], [0.876, 5.474, 22.578], [3.561, 3.796, 17.859], [8.566, 5.473, 22.629], [4.758, 5.47, 21.101], [3.639, 8.977, 17.33], [6.128, 1.973, 22.573], [5.297, 9.005, 18.8], [10.116, 5.549, 18.967], [0.23, 5.704, 16.077], [4.701, 0.183, 16.976], [8.897, 0.22, 20.82], [0.922, 0.219, 20.63], [6.172, 0.219, 20.619], [8.86, 8.873, 16.201], [10.008, 5.473, 21.105], [3.333, 2.613, 13.765], [10.08, 8.983, 19.048], [8.654, 1.336, 17.034], [1.968, 4.714, 13.37], [9.966, 0.121, 13.351], [10.265, 7.576, 16.836], [6.288, 2.216, 13.92], [5.446, 9.42, 14.493], [8.645, 1.253, 13.664], [0.903, 2.089, 14.889], [0.284, 3.093, 12.177], [2.475, 9.218, 11.058], [5.697, 3.757, 15.159], [3.621, 3.59, 15.364]]}, "structure_after_r2SCAN": {"cell_angstrom": [10.5, 10.5, 28.0], "elements": "O O O O Si O Si O O O O O Si O O Si Si Si O Si Si O O O Si O Si O O Si O O O Si O O O O O Si Si O O Si O O O O O Si Si O O O O O O Si Si O Si O O O Si Si O O Si O O Si O O Hf Hf O O O O O O O O O Hf Hf O Hf O Hf Hf Hf Hf O O Hf O Hf O O O O O O O O Hf Hf O Hf Hf Hf O O O Hf O O O O O O Hf O Hf O O O O O O Hf Hf O O O Hf O O O O Hf Hf Li O Li Al Al O O O O Li Li Li Li O", "tags": "10110000110111101011100100001110110111110001000101110100000011100101001011211212112221121211122221221211121222221122222121121111121221211112221211111111111111", "positions_angstrom": [[2.6, 9.264, 15.628], [8.443, 6.073, 7.909], [6.05, 5.235, 12.436], [3.097, 9.6, 13.076], [9.724, 2.888, 8.39], [2.887, 0.908, 8.094], [4.263, 3.494, 7.062], [10.034, 6.24, 5.899], [0.18, 7.738, 12.338], [0.924, 0.273, 14.271], [4.219, 4.968, 6.395], [9.98, 6.618, 10.155], [3.366, 1.808, 9.359], [4.504, 6.258, 10.617], [0.004, 0.886, 11.873], [7.697, 0.242, 5.92], [0.482, 0.935, 10.353], [8.454, 5.959, 6.276], [6.923, 1.566, 11.494], [4.639, 6.03, 12.199], [9.392, 7.457, 13.306], [3.634, 6.554, 8.257], [2.22, 6.694, 6.093], [0.723, 9.765, 10.068], [1.938, 1.7, 7.008], [7.77, 4.581, 5.685], [6.352, 8.117, 6.179], [4.83, 7.526, 6.035], [7.828, 5.17, 10.359], [5.898, 0.458, 10.838], [8.14, 3.738, 12.558], [3.028, 2.708, 6.306], [8.906, 8.806, 9.096], [9.023, 5.602, 9.344], [8.655, 2.882, 7.203], [9.732, 1.756, 9.617], [5.437, 9.963, 12.002], [1.374, 3.178, 13.701], [1.96, 1.718, 10.284], [7.492, 2.225, 12.878], [7.491, 9.409, 8.563], [9.236, 10.458, 5.476], [0.541, 7.594, 7.994], [2.474, 10.324, 14.442], [6.641, 9.567, 5.447], [3.904, 3.24, 8.655], [10.012, 4.357, 9.025], [6.706, 10.041, 9.808], [6.643, 8.289, 7.762], [3.527, 7.238, 9.741], [7.589, 5.205, 11.975], [3.752, 8.775, 9.883], [7.672, 0.173, 7.554], [0.767, 5.215, 12.1], [0.144, 10.117, 7.761], [0.609, 8.67, 5.592], [5.844, 3.1, 6.891], [0.024, 8.908, 8.842], [0.727, 7.261, 6.393], [7.322, 1.73, 5.368], [0.68, 6.576, 11.257], [3.483, 1.126, 14.74], [2.018, 7.025, 10.504], [1.306, 0.767, 5.836], [0.179, 10.134, 6.131], [4.689, 9.088, 13.113], [0.671, 2.4, 7.809], [8.248, 6.626, 12.478], [3.73, 6.478, 6.66], [7.495, 7.1, 5.633], [4.609, 1.246, 10.221], [7.357, 3.101, 6.274], [1.733, 6.406, 17.429], [4.68, 2.11, 18.914], [7.239, 7.482, 22.161], [3.429, 5.504, 16.524], [3.493, 5.128, 12.841], [8.387, 2.232, 22.589], [4.351, 7.411, 16.969], [8.713, 3.984, 20.776], [5.518, 5.276, 16.641], [9.744, 10.697, 16.787], [3.137, 5.728, 22.586], [0.739, 3.979, 20.583], [0.7, 9.232, 22.542], [0.461, 0.505, 18.386], [8.948, 4.062, 18.463], [8.388, 9.23, 22.589], [5.672, 3.963, 18.29], [5.988, 3.984, 20.576], [3.45, 2.348, 16.782], [5.693, 0.857, 15.258], [0.551, 7.618, 18.565], [7.24, 3.982, 22.162], [3.143, 9.236, 22.585], [5.947, 9.234, 22.53], [4.579, 9.234, 21.056], [1.805, 5.705, 15.002], [9.831, 9.233, 21.067], [3.142, 2.233, 22.585], [7.376, 8.101, 17.166], [3.458, 3.982, 20.768], [9.105, 9.015, 13.945], [4.735, 7.493, 12.936], [7.325, 2.537, 18.39], [3.463, 7.483, 20.776], [1.876, 9.247, 18.449], [4.578, 2.234, 21.055], [7.242, 0.481, 22.162], [0.698, 2.234, 22.544], [9.83, 2.233, 21.068], [1.992, 3.981, 22.166], [6.012, 0.724, 18.418], [5.549, 2.525, 16.532], [8.712, 7.485, 20.771], [5.942, 5.733, 22.533], [1.992, 7.482, 22.166], [5.989, 7.481, 20.574], [0.741, 7.485, 20.582], [4.756, 5.71, 19.033], [3.462, 0.485, 20.769], [1.728, 1.435, 17.155], [7.309, 5.277, 18.418], [1.997, 0.482, 22.167], [7.133, 0.255, 16.567], [6.034, 7.0, 18.142], [9.916, 2.197, 18.886], [9.628, 6.474, 14.528], [9.724, 4.202, 16.644], [0.695, 5.737, 22.534], [3.389, 4.017, 17.831], [8.385, 5.735, 22.585], [4.576, 5.732, 21.058], [3.522, 9.137, 17.37], [5.946, 2.235, 22.529], [5.094, 9.274, 18.819], [9.955, 5.812, 18.912], [0.148, 5.886, 16.093], [4.492, 0.38, 16.974], [8.715, 0.482, 20.776], [0.741, 0.481, 20.586], [5.99, 0.482, 20.576], [8.694, 9.137, 16.209], [9.826, 5.736, 21.061], [3.198, 2.725, 13.783], [9.878, 9.256, 18.976], [8.484, 1.582, 17.059], [1.888, 4.809, 13.458], [9.929, 0.17, 13.347], [10.082, 7.77, 16.74], [6.245, 2.307, 13.927], [5.419, 9.537, 14.487], [8.607, 1.3, 13.641], [0.804, 2.098, 15.078], [0.123, 3.193, 12.358], [2.447, 9.27, 11.042], [5.573, 3.927, 15.17], [3.56, 3.785, 15.342]]}, "run_times": ["melt and quench of 2 cells with the learned potential PET-MAD, 64 runs (158 atoms): 1,994 to 8,509 s each on 4 vCPUs (AMD EPYC, Intel Xeon).", "r²SCAN relaxation, 126 runs (158 atoms): 89 to 1,089 s each on 16 vCPUs (AMD EPYC, Intel Xeon).", "HSE06 single point, 4 runs (158 atoms): 384 to 628 s each on 16 vCPUs (AMD EPYC, Intel Xeon)."]}